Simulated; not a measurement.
{"material": "amorphous Zn₄₁In₃₂Si₂₇ oxide", "family": "amorphous oxide semiconductors", "design": {"base": "Zn", "second": "Si", "second_percent": 27, "third": "In", "third_percent": 32, "fourth": null, "fourth_percent": 0}, "nominal_atomic_percent": {"In": 13.17, "O": 58.85, "Si": 11.11, "Zn": 16.87}, "method": "The learned potential PET-MAD-S 1.6 cooled 6 melts of about 99 atoms (starting temperature 3300 to 4300 K) at 73 to 95 K/ps, with its pressure corrected to DFT's, to 45% of their starting temperature, and then to 300 K in a few ps. r²SCAN+rVV10 then relaxed each glass's atoms and volume at 0 K. Springs kept the hot anions from pairing. So fast a quench leaves more disorder than a real glass has, and the composition may really crystallise or unmix. VASP then calculated the cells in r²SCAN+rVV10 at one k-point, without spin. A cell counts as relaxed if no force is over 0.15 eV/Å. A learned potential proposes how the ions follow a strain or a field, and directions in which it slides are pinned. That can leave one cell's modulus a fifth too high. The moduli are Voigt's averages, an upper bound. Neighbours are counted within 1.32 times the cation's usual distance to its three nearest anions, and their means are over the cations. The mean bond length averages each kind of bond's median. The formation energy is from the elements' crystals and molecules, whose runs had their own cutoff and k-meshes, with no correction. The electrons' responses are plain r²SCAN's. ε∞ is from our DFT code, by perturbation theory on a 3×3×3 mesh, with the cells as VASP had relaxed them. The ions' part of κ is VASP's, with Born charges from a finite field at one k-point. The spectrum is VASP's, of independent electrons on a 3×3×3 mesh, with the empty bands raised by HSE06's shift. Tauc's line is fitted where α is 30,000 to 200,000 per cm, and no gap is given where it ends well below the cells' lowest transitions. The index is at 633 nm, from our DFT code's ε∞, with that spectrum's dispersion.", "check_against_measurements": {"summary": "Against measurements on dense films and bulk glasses of oxides and oxynitrides, this method's mean error, and its root-mean-square error in a change, were: density 1% low and 5% (45 cases); Young's modulus 18% low and 21% (29 cases); index 1% high and 3% (34 cases); dielectric constant κ 3% low and 37% (76 cases); Tauc gap 13% low and 23% (31 cases, and 1 with no value). Over amorphous materials of all sorts, they were 1% high and 2% for 50 bond lengths, and 1% high and 13% for 53 coordination numbers. No formation energy or thermal conductivity was compared. Those cases had ε∞ from VASP's finite field at one k-point, so the index and κ with our DFT code's ε∞ haven't been compared with measurements.", "properties": {"density": {"bar": "met", "least_change_taken_as_resolved": "12%"}, "Young's modulus": {"bar": "missed, with an error in a change of 21% (23% among films), against a bar of 11% and 64% for predicting no change", "least_change_taken_as_resolved": "26%"}, "refractive index": {"bar": "missed, with an error in a change of 4.1% among films, against a bar of 3.5% and 19% for predicting no change", "least_change_taken_as_resolved": "7%"}, "dielectric constant κ": {"bar": "missed, with an error in a change of 37% (45% among films), against a bar of 15% and 90% for predicting no change", "least_change_taken_as_resolved": "57%"}, "mean bond length": {"bar": "missed, with an error in a change of 2.7% among films, against a bar of 2% and 22% for predicting no change", "least_change_taken_as_resolved": "4%"}, "mean coordination number": {"bar": "missed, with an error in a change of 13% (15% among films), against a bar of 10% and 69% for predicting no change", "least_change_taken_as_resolved": "17%"}}}, "density_g_per_cm3": {"mean": 5.058, "standard_error": 0.057, "cells": 6}, "youngs_modulus_gpa": {"mean": 90.672, "standard_error": 3.625, "cells": 6}, "refractive_index": {"mean": 1.894, "standard_error": 0.009, "cells": 4}, "static_dielectric_constant": {"mean": 11.01, "standard_error": 0.455, "cells": 4}, "mean_coordination": {"mean": 4.615, "standard_error": 0.058, "cells": 6}, "mean_bond_length_angstrom": {"mean": 1.97, "standard_error": 0.006, "cells": 6}, "formation_energy_ev_per_atom": {"mean": -2.096, "standard_error": 0.006, "cells": 6}, "reuss_lower_bound_on_youngs_modulus_gpa": 79.016, "neighbours": {"In": {"O": {"number": 5.5, "median_distance_angstrom": 2.15}}, "O": {"In": {"number": 1.229, "median_distance_angstrom": 2.15}, "Si": {"number": 0.756, "median_distance_angstrom": 1.636}, "Zn": {"number": 1.241, "median_distance_angstrom": 1.995}}, "Si": {"O": {"number": 4.0, "median_distance_angstrom": 1.636}}, "Zn": {"O": {"number": 4.33, "median_distance_angstrom": 1.995}}}, "notes_on_the_results": {"remarks": ["HSE06's highest filled and lowest empty levels at Γ, which may be a defect's, lie 3.18, 3.07, 3.03, 2.84 eV apart in the cells. It puts the six levels on each side of the gap 1.24 eV further apart, on average, than r²SCAN does.", "No Tauc gap is given, since the fitted line ends below the cells' lowest transitions.", "The cells' own indices are 1.914, 1.870, 1.897, 1.894, and those cells' mean density is 5.045 g/cm³."]}, "run_times": ["r²SCAN response to a field in our DFT code, 4 runs (95 to 102 atoms): 23 to 32 s each on one H100."]}